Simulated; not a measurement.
{"formula": "Ca8Pt2Au", "space_group": "Cm", "property": "Bader charges", "method": {"name": "r²SCAN, with Bader's analysis of the density", "program": "our DFT code", "known_error": "In our tests on over 100 crystals, our DFT code's and VASP's mean charges of an element differed by 0.01 e in the median, and by about 0.3 e at most, in perchlorates, where our DFT code's match a calculation with all the electrons."}, "notes": ["Sites are numbered by element in the order of the structure's list, and are given only where an element's atoms differ by 0.05 e or more.", "A Bader charge is not an oxidation state: in a salt it's usually smaller, and in an alloy it also counts how the atoms share the space.", "Our own script averages the atoms' charges, and gives any maximum of the density on a bond between two like atoms of a non-metal or metalloid to those atoms.", "Electrons between the atoms, as in an electride, count as an atom's unless the density has a maximum there.", "The values leave out spin–orbit coupling."], "values": {"mean_charges_e": {"Ca": 1.13, "Pt": -3.24, "Au": -2.58}, "charges_of_unlike_sites_e": {"Ca1": 1.21, "Ca2": 1.19, "Ca3": 1.21, "Ca4": 1.04, "Ca5": 1.08}, "mean_basin_volumes_Å3": {"Ca": 20.1, "Pt": 59.1, "Au": 57.5}}, "structure": {"cell": {"a": 8.868, "b": 12.993, "c": 6.066, "beta": 105.87}, "sites": [["Ca", "2a", 0, 0, 0], ["Ca", "2a", 0.264, 0, 0.6021], ["Ca", "4b", 0.1271, 0.2733, 0.7945], ["Ca", "4b", 0.3317, 0.3664, 0.3817], ["Ca", "4b", 0.4281, 0.1346, 0.1958], ["Pt", "4b", 0.1332, 0.186, 0.3039], ["Au", "2a", 0.6308, 0, 0.9671]], "relaxed_in": "r²SCAN", "starting_structure": "a calculated one from the Alexandria database"}, "ground_state": {"method": "r²SCAN", "program": "our DFT code", "energy_above_hull_meV_per_atom": 74, "magnetic_order": "none"}, "run_times": {"this_property": ["Our DFT code, r²SCAN single point with Bader charges (11 atoms, 288 k-points): 24 s on 16 vCPUs (AMD EPYC)."]}}